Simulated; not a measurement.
{"formula": "NdCo3P2", "space_group": "Pmmn", "property": "orbital make-up of the electronic states", "method": {"name": "r²SCAN, with Löwdin's projections of the states", "program": "our DFT code", "known_error": "In our tests on 61 crystals, our DFT code and VASP agreed within 0.05 eV on a centre and 1 point on a share nine times in ten, but another choice of orbitals often changes a share by 10 to 60% of itself, and typically moves a centre by 0.1 eV, or by 0.3 for an early metal's d and 0.7 for a metal's p."}, "notes": ["Our DFT code projects the states on free atoms' orbitals, made orthogonal by Löwdin's method, and our own script averages over energy, so counts and shares are approximate.", "A shell's centre is the mean energy of the middle 80% of its filled states, over all its element's atoms, and its marks are the means around their 10% and 90% points. Its count includes its share of the bonds, so a formally empty shell has one too.", "Energies are from the Fermi level, and states are counted down to −12 eV, or −17 for Nd 5d and P 3p. A shell may have gaps between its marks, so its centre is a mean and needn't be a level. Weight in a distant band can pull a mark far out, and the centre too.", "Densities of states are of both spins, and are converged to about 5%, except beside narrow peaks and in dips. Those at the Fermi level are averaged over about 0.1 eV, so beside a steep edge they take in its tail.", "The rest of the states lies in shells that aren't named, such as most elements' outer s, or in no orbital, as between the atoms. Most metals' empty p shells aren't projected on, so their neighbours' counts and shares take in part of that weight.", "The d shell of Nd is wide enough to take in part of the neighbours' states, so its weight in the filled states and at the Fermi level can be too high.", "The remaining notes are on the crystal's structure and ground state.", "Nd is calculated as trivalent, with its 4f electrons held in the core, so their moment and levels are left out. Its PAW file is pslibrary's, regenerated with an added f projector that was set by agreement with VASP.", "r²SCAN puts the magnetic metals Cr, Fe and Co too low in energy beside many of their compounds, so one that has been made can seem unstable, most of all where that element is among its competing phases.", "r²SCAN can give a metal moments that are too large, or that the real one lacks, and can choose the wrong order."], "values": {"filled_shells": {"Nd 5d": {"electrons_per_atom": 2.6, "centre_eV": -3.13, "lower_mark_eV": null, "upper_mark_eV": -0.5}, "Co 3d": {"electrons_per_atom": 7.9, "centre_eV": -2.08, "lower_mark_eV": -4.5, "upper_mark_eV": -0.7}, "P 3p": {"electrons_per_atom": 3.7, "centre_eV": -4.83, "lower_mark_eV": -6.6, "upper_mark_eV": -2.2}}, "states_at_the_fermi_level_per_eV_per_atom": 0.47, "mean_states_per_eV_per_atom_in_ranges_from_the_fermi_level": {"−1.5 to 0 eV": 1.12, "−0.3 to 0 eV": 0.53, "0 to 0.3 eV": 0.48, "0 to 1.5 eV": 0.55}, "shares_at_the_fermi_level_percent": {"Co 3d": 63, "Nd 5d": 16, "P 3p": 14, "the rest": 7}, "states_at_the_fermi_level_per_eV_per_atom_of_its_element": {"Nd 5d": 0.45, "Co 3d": 0.59, "P 3p": 0.2}}, "structure": {"origin_choice": 2, "cell": {"a": 3.771, "b": 10.556, "c": 12.36}, "sites": [["Nd", "2a", 0.25, 0.25, 0.0184], ["Nd", "4e", 0.25, 0.0648, 0.2935], ["Co", "2a", 0.25, 0.25, 0.4861], ["Co", "2b", 0.25, 0.75, 0.3496], ["Co", "2b", 0.25, 0.75, 0.7963], ["Co", "4e", 0.25, 0.1345, 0.7856], ["Co", "4e", 0.25, 0.5476, 0.071], ["Co", "4e", 0.25, 0.5836, 0.5042], ["P", "2b", 0.25, 0.75, 0.1634], ["P", "2b", 0.25, 0.75, 0.6142], ["P", "4e", 0.25, 0.0979, 0.6019], ["P", "4e", 0.25, 0.5528, 0.8878]], "relaxed_in": "r²SCAN", "starting_structure": "a calculated one from the Materials Project"}, "ground_state": {"method": "r²SCAN", "program": "our DFT code", "energy_above_hull_meV_per_atom": 28, "magnetic_order_without_4f_moments": "ferrimagnetic"}, "notes_on_the_results": {"notes": ["Part of Nd 5d lies far down, among the s bands, which pull its lower mark down to −9.1 eV, so that isn't given as a value.", "Within 1.5 eV of the Fermi level the density of states, per eV and atom and averaged over about 0.1 eV, is highest (1.82) at −1.35 eV. It stays above half of that from −2.93 to −0.53 eV, which reaches beyond those 1.5 eV. Within 1.5 eV of the Fermi level it is lowest (0.43) at +0.80 eV."]}, "run_times": {"this_property": ["Our DFT code, r²SCAN single point with density of states, with its SCF unconverged (36 atoms, 120 k-points, 714-point k-mesh for the density of states, spin-polarised): 11 min on 16 vCPUs (Intel Xeon).", "Our DFT code, r²SCAN single point with density of states (36 atoms, 120 k-points, 714-point k-mesh for the density of states, spin-polarised): 17 min on 32 vCPUs (Intel Xeon).", "Together these used 12 vCPU-hours."]}}